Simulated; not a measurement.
{"formula": "GdSnGe", "space_group": "Cmcm", "property": "plasma frequency and Fermi velocity", "method": {"name": "r²SCAN", "program": "The DFT code and BoltzTraP2 26.3.1", "known_error": "In our tests on 28 metals, its plasma frequencies missed the measured ones by 13% in the median and were mostly too high, most of all in the magnets Fe and FeSn, at 1.7 and 2.6 times the measured."}, "notes": ["BoltzTraP2 interpolated the bands from 600 irreducible k-points. The sums over the Fermi surface are at 300 K, without spin–orbit coupling. The plasma frequency is Drude's, unscreened. All electrons are taken to have one mean free path λ, which isn't calculated. Correlations that make electrons heavier are left out.", "These are the figures of the magnetic order that is given, and can change much with that order.", "The remaining notes are on the crystal's structure and ground state.", "r²SCAN can choose the wrong magnetic order in a metal."], "structure": {"cell": {"a": 4.272, "b": 16.996, "c": 4.035}, "sites": [["Gd", "4c", 0, 0.0964, 0.25], ["Sn", "4c", 0, 0.7433, 0.25], ["Ge", "4c", 0, 0.4517, 0.25]], "relaxed_in": "r²SCAN", "starting_structure": "a calculated one from the Materials Project"}, "values": {"plasma_frequency_eV": 4.85, "rms_fermi_velocity_1e5_m_per_s": 7.21, "resistivity_times_mean_free_path_1e-16_ohm_m2": 16.6, "lowest_plasma_frequency_eV": 2.54, "highest_plasma_frequency_eV": 6.23, "resistivity_times_mean_free_path_along_best_axis_1e-16_ohm_m2": 10.4, "resistivity_times_mean_free_path_along_worst_axis_1e-16_ohm_m2": 42.5}, "ground_state": {"method": "r²SCAN", "program": "dft", "energy_above_hull_meV_per_atom": 0, "magnetic_order": "antiferromagnetic"}, "notes_on_the_results": {"notes": ["The plasma frequency is 6.23 eV along c, 5.02 along a and 2.54 along b, with a root mean square of 4.85. On their own k-mesh, these sums have 0.42 states per eV and atom at the Fermi level.", "The resistivity times λ is 10.4 × 10⁻¹⁶ Ω m² along c, 16.3 along a and 42.5 along b, with a harmonic mean of 16.6."]}, "run_times": {"this_property": ["r²SCAN single point with band energies, 5 runs (6 atoms, 576 k-points, spin-polarised): from 21 s (bands at 240 k-points) to 59 s (bands at 320 k-points) on 16 vCPUs, summing to 3.4 min.", "BoltzTraP2, band interpolation and Boltzmann transport, 3 runs (6 atoms, 8 bands): from 13 s (102 irreducible k-points) to 17 s (600 irreducible k-points) on 4 vCPUs (Intel Xeon), summing to 44 s.", "Together these used 58 vCPU-minutes."]}}